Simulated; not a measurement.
{"step": "Hhfac* → hfac* + H*", "abbreviations": {"Hhfac": "hexafluoroacetylacetone (enol), C5H2O2F6", "hfac": "hexafluoroacetylacetonate, C5HO2F6"}, "face": "Cu(111)", "about": "Part of a network of reactions for the thermal atomic layer deposition of Cu on itself. The slab was cut from the crystal at rev-vdW-DF2's lattice (a = 3.608 Å), and is 6.2 Å thick, with its lowest 50% of atoms held. In rev-vdW-DF2's tests of this slab with Cl, CO and an adatom, a finer k-mesh than the energies' moved an energy of adsorption by up to 0.02 eV (1.4%), a wider cell (where the site was the same) by 0.03 eV (2.2%), and more held layers by 0.04 eV (3.0%), where the percentages are of those energies' mean size.", "method": "Plane-wave PAW DFT in our DFT code. rev-vdW-DF2 made the structures and vibrations, from starts that learned potentials proposed, and r²SCAN+rVV10, optB88-vdW and RPBE are single points on those structures. optB88-vdW is close kin to rev-vdW-DF2, so their agreement shows little, and RPBE has no dispersion, so it binds large fragments too weakly. A star marks what is adsorbed. Each fragment is alone in its cell on a clean face, where a film that grows is crowded and rough. Energies are electronic, with no zero-point energy unless they say so. The slab is Cu100, with its lowest 50 atoms held, in a cell of 1.41 nm² by 25 Å, with a dipole correction. Its k-mesh is 2×2 shifted for structures and 3×3 shifted for energies, which are extrapolated from a Gaussian smearing of 0.2 eV. Each energy had a search for lower electronic states. rev-vdW-DF2's also tested for a magnet, and the other methods have spin only where it found one. Wavenumbers are with the slab held still, so by the reduced mass the stretch of a bond to one of its atoms is too low, by up to about half where that atom is much the lighter. Reactants and products are each at their lowest found, and apart, from runs that aren't among those timed here. Free molecules and solids were relaxed in rev-vdW-DF2 too, in cells and meshes of their own, and each method has one cutoff for them and the slab. Atoms count as bonded within 1.22 times the sum of their covalent radii plus 0.1 Å, and hollows of different stacking aren't told apart.", "search": "The learned potential PET-MAD began 18 scans and 40 guesses with the bonds half made, and refined the lowest, which it also tried at 24 other places. Another learned potential climbed from 32 copies of the lowest tops. DFT tried 4 of the lowest paths, and a lower one may exist. Moves between sites and conformers are taken to be faster than the step. One calculator jumped between all these structures, which is the likely cause of any warning on its trajectory's energy.", "known_errors": ["Against 15 barriers of small molecules on Ru, Rh, Ir and NiAl, derived from measurements (three are those of functionals that match molecular beams, one of them RPBE), the mean absolute error was 0.41 eV (46% of the mean size) in rev-vdW-DF2, 0.50 (55%) in r²SCAN+rVV10, 0.35 (39%) in optB88-vdW and 0.16 (18%) in RPBE. On average rev-vdW-DF2 put the 7 from the gas 0.56 eV (77%) too low, the 5 splittings on the surface 0.29 eV (31%) too low and the 3 recombinations 0.28 eV (22%) too high. In rev-vdW-DF2, 29 differences between them of over 0.2 eV (0.87 on average) were 58% off, and 86% had the right sign. So rev-vdW-DF2 missed our pass mark (0.2 eV and 25%, with differences under 50% off and 85% right in sign). RPBE met it. Trends between faces are barely tested. No measured case had a halogen, a precursor or a large ligand, or was on Mo or a silicide.", "A random 162 steps were searched again on PET-MAD alone, about three times as hard and from another seed. In rev-vdW-DF2 its top was over 0.1 eV lower (about 14% of a typical barrier) in 24, and that much higher in 11. Only 10 of the lower ones were converged saddles that lead to the products, and those were at most 0.5 eV lower.", "As a test of the program alone, VASP made r²SCAN+rVV10 single points on the same structures for 1099 steps of smaller fragments without spin. Its barriers differed from our DFT code's by a mean 0.004 eV (0.6% of their mean size), and by at most 0.03."], "outcome": "The top is a saddle that was converged on DFT's forces, with a negative curvature along its mode. DFT relaxations from its two sides gave the structures before and after it. Those could stop at 0.05 eV/Å, so either may be a shelf and no true minimum.", "top_above_the_reactants_eV": {"rev-vdW-DF2": 0.78, "r²SCAN+rVV10": 0.63, "optB88-vdW": 0.81, "RPBE": 1.06, "range": "0.43 eV, 52% of their mean size (0.18 eV without RPBE)"}, "top_above_the_free_molecule_eV": {"rev-vdW-DF2": 0.31, "r²SCAN+rVV10": -0.04, "optB88-vdW": 0.15, "RPBE": 1.41, "range": "1.45 eV, 304% of their mean size (0.35 eV without RPBE)", "signs": "differ"}, "reaction_energy_eV": {"rev-vdW-DF2": -0.1, "r²SCAN+rVV10": -0.54, "optB88-vdW": -0.1, "RPBE": 0.38, "range": "0.92 eV, 329% of their mean size (0.44 eV without RPBE)", "signs": "differ, but only by RPBE's"}, "rates": {"about": "By transition-state theory, at kT/h over the highest in free energy of the top and the two sides, with no tunnelling, diffusion or count of equivalent paths. Where two fragments meet, a constant is per site, and is to be multiplied by both coverages. The adsorbate's atoms vibrate harmonically on a rigid slab, with imaginary modes and those under 50 cm⁻¹ raised to that, which understates the entropy of what is loosely bound.", "°C": [200, 300, 400], "forward": {"rev-vdW-DF2_zero_point_change_to_the_top_eV": -0.23, "rev-vdW-DF2_prefactor_over_the_top_at_300_°C_per_s": "4.4e+12", "log10_rate_constant_per_s": {"rev-vdW-DF2": [6.7, 7.8, 8.6], "r²SCAN+rVV10": [8.3, 9.2, 9.8], "optB88-vdW": [6.4, 7.6, 8.4], "RPBE": [3.7, 5.4, 6.6], "range": [4.6, 3.8, 3.2], "range_without_RPBE": [1.9, 1.6, 1.4]}}, "backward": {"rev-vdW-DF2_zero_point_change_to_the_top_eV": -0.08, "rev-vdW-DF2_prefactor_over_the_top_at_300_°C_per_s": "1.1e+13", "log10_rate_constant_per_s": {"rev-vdW-DF2": [4.4, 6.0, 7.1], "r²SCAN+rVV10": [1.4, 3.5, 5.0], "optB88-vdW": [4.2, 5.8, 6.9], "RPBE": [6.5, 7.7, 8.6], "range": [5.1, 4.2, 3.6], "range_without_RPBE": [3.0, 2.5, 2.1]}}, "from_the_gas": {"about": "Of an ideal gas that is trapped at every collision, and then either leaves or takes this step, on 15 sites a nm².", "collisions_per_site_and_s_at_10_Pa": [5600.0, 5100.0, 4700.0], "log10_chance_per_collision": {"rev-vdW-DF2": [-6.2, -5.7, -5.4], "r²SCAN+rVV10": [-2.4, -2.6, -2.7], "optB88-vdW": [-4.4, -4.3, -4.2], "RPBE": [-17.9, -15.4, -13.6], "range": [15.5, 12.8, 10.9], "range_without_RPBE": [3.8, 3.1, 2.7]}}}, "in_rev-vdW-DF2": {"apart": {"Hhfac*": "no bond to the slab", "H*": "H to 3 Cu", "hfac*": "O to 2 Cu (×2)"}, "along_the_path": {"before": {"eV_against_the_top_on_the_structures_mesh": -0.78, "parting_O6–H7_Å": 1.03, "bonded": "no bond to the slab"}, "top": {"eV_against_the_top_on_the_structures_mesh": 0.0, "parting_O6–H7_Å": 1.37, "bonded": "O to 2 Cu"}, "after": {"eV_against_the_top_on_the_structures_mesh": -0.9, "parting_O6–H7_Å": 3.47, "bonded": "O to 1 Cu (×2); H to 3 Cu"}}, "at_the_top": {"bonds_to_the_slab_Å": {"O1–Cu(s)": [2.19, 2.21]}, "own_bonds_Å": {"O1–C2": 1.27, "C2–C3": 1.4, "C3–C5": 1.4, "C5–O6": 1.28, "C5–C8": 1.54, "C8–F9": 1.35, "C8–F10": 1.36, "C8–F11": 1.35, "C2–C12": 1.54, "C12–F13": 1.35, "C12–F14": 1.36, "C12–F15": 1.35}, "bader_charge_e": -0.65, "bader_charges_e": {"O1": -1.13, "C2": 0.81, "C3": -0.02, "C5": 0.81, "O6": -1.05, "C8": 1.75, "F9": -0.62, "F10": -0.63, "F11": -0.63, "C12": 1.74, "F13": -0.63, "F14": -0.63, "F15": -0.62}, "work_function_eV": {"clean": 5.04, "with_it": 5.2}, "d_band_centre_of_the_bonded_atoms_when_clean_eV": -2.45, "largest_move_of_a_slab_atom_Å": 0.09, "wavenumbers_cm-1": "1124i 16 19 23 25 32 45 66 87 112 129 160 227 238 251 298 309 342 421 428 485 502 539 549 567 638 682 708 716 777 812 817 915 1039 1058 1078 1123 1136 1146 1203 1253 1425 1516 1537 3134", "structure_Å": "O1 0.00 0.00 1.84; C2 0.59 0.18 2.96; C3 1.39 -0.73 3.66; H4 1.93 -0.34 4.52; C5 1.46 -2.10 3.44; O6 0.80 -2.83 2.63; H7 0.72 -2.56 1.29; C8 2.46 -2.92 4.28; F9 1.89 -4.02 4.80; F10 3.49 -3.33 3.48; F11 3.00 -2.22 5.30; C12 0.43 1.60 3.56; F13 -0.80 2.09 3.30; F14 1.34 2.44 3.00; F15 0.62 1.62 4.89; Cu(s) -0.64 1.15 0.06; Cu(s) 0.65 -1.13 0.08"}}, "notes": ["Whatever has over nine atoms other than H is in a wider cell than the rest. Each energy is taken against its own cell's clean slab.", "In RPBE the reactant lies above the free molecule at this structure, so that method's rates here mean little.", "No barrier was sought between the gas and its adsorbed state."], "run_times": ["a search for a fragment's poses with the learned potential PET-MAD (115 atoms): 963 s on 16 vCPUs (AMD EPYC).", "a search for a step's saddles with the learned potential PET-MAD (115 atoms): 3,084 s on 16 vCPUs (Intel Xeon).", "rev-vdW-DF2 search for a saddle and its ends in our DFT code, with the learned potential PET-MAD choosing the steps, 2 runs (115 atoms): 1,380 to 4,025 s each on 16 vCPUs (AMD EPYC, Intel Xeon).", "rev-vdW-DF2 relaxation of a slab in our DFT code (100 atoms): 52 s on 16 vCPUs (AMD EPYC).", "rev-vdW-DF2 single point on a slab in our DFT code, with a search for lower electronic states, 3 runs (100 to 115 atoms): 39 to 812 s each on 16 vCPUs (AMD EPYC, Intel Xeon).", "r²SCAN+rVV10 single point on a slab in our DFT code, with a search for lower electronic states, 2 runs (100 to 115 atoms): 264 to 500 s each on 16 vCPUs (AMD EPYC).", "optB88-vdW single point on a slab in our DFT code, with a search for lower electronic states, 2 runs (100 to 115 atoms): 116 to 194 s each on 16 vCPUs (AMD EPYC, Intel Xeon).", "RPBE single point on a slab in our DFT code, with a search for lower electronic states, 2 runs (100 to 115 atoms): 96 to 118 s each on 16 vCPUs (AMD EPYC, Intel Xeon).", "searches for saddles and their ends with a learned potential, and not DFT (115 atoms): 22 s on one shared H100.", "rev-vdW-DF2 force constants of an adsorbate by finite differences in our DFT code, 3 runs (115 atoms): 1,608 to 3,852 s each on 16 vCPUs (AMD EPYC, Intel Xeon)."]}